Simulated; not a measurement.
{"material": "LuSi on GaN(10-10)", "family": "contacts to nitride semiconductors", "design": {"semiconductor": "GaN", "face": "(10-10)", "contact": "LuSi"}, "name": "LuSi on GaN(10-10)", "semiconductor": "GaN", "semiconductor_face": "(10-10)", "contact": "LuSi", "contact_structure": "CrB type", "contact_space_group": "Cmcm", "spin": "none, so any magnetic order is left out", "terminating_element": null, "segregated_element": null, "method": "Periodic cells of alternating semiconductor and contact, each with two interfaces and its own orientation of the contact, which takes the strain. The learned potential PET-MAD chose each cell's endings and arrangement. Our DFT code then relaxed all but the semiconductor's middle in r²SCAN (PAW, 480 eV). A barrier joins r²SCAN's Fermi level to the bulk's HSE06 band edges through the electrostatic potential in that middle, with spin–orbit coupling in the valence edge. It and the interface energy are means of the cell's two interfaces. The interface energy is against the bulk semiconductor and the strained contact, whose strain energy is the learned potential's, at the chemical potentials given, which are in the middle of any range that is left free, and against the pure element for any added atoms. That with no reservoir has each cell at the potentials that favour it least, of those that the two crystals allow. A relaxation has settled once its forces are under 0.12 eV/Å and the next step promises under 0.03 eV, or once they are under 0.35 eV/Å and two steps have gained under 0.03 eV.", "check_against_measurements": {"summary": "This method failed its comparison with measurements on such contacts. Against published electron barriers of 13 contacts on GaN and AlN, it was 1.16 eV off (root mean square), though studies of n-type and p-type layers differ by more than that among themselves. Within one study, the difference between two contacts was 1.00 eV off, which is worse than the 0.42 eV of predicting none. AlGaN₂, BN, most compounds and interface energies are unchecked. That comparison came before the search was made to favour stoichiometric faces, and a rerun of most of its cases was still worse than predicting none. The calculated gaps of GaN and AlN are 3.15 and 5.61 eV, against a measured 3.43 (Liu et al., MRS Proceedings) and 6.02 (Physical Review B 82, 075208, 2010). So these values are this method's, and aren't known to be a real contact's.", "properties": {}}, "known_limit": "Where our DFT code holds a lanthanide's 4f shell in the core, it uses pslibrary's PAW files with an added f projector. That projector was set by agreement with VASP, so a repeat in VASP isn't wholly independent.", "notes": ["with one cell, the barrier is that of the arrangement found, and another search could give a different one", "the 4f electrons of Lu are held in the core, as for a trivalent atom", "every interface is clean and at 0 K; the search lets the outer 3 to 4 Å of each crystal mix, which for a reactive metal can take up most or all of the contact, as that may be only 11 Å thick", "the search is short and can miss the lowest arrangement, and the barriers have no image lowering or band bending", "the k-mesh is shifted to leave out the zone's centre, so states at a band's very edge aren't sampled; a negative barrier means that the Fermi level lies in the band, and its size is rough", "VASP supplied the band edges' small steps from the k-mesh to the true extrema, and the spin–orbit shift", "in choosing the cells, any more or less N than a stoichiometric face has was priced at whichever end of the semiconductor's range of chemical potentials favours it least"], "electron_barrier_eV": 0.73, "hole_barrier_eV": 2.42, "hse06_band_gap_eV": 3.15, "interface_energy_J_per_m2": 0.94, "interface_energy_with_no_reservoir_J_per_m2": 0.94, "values_are": "means over the cells", "cells_without_a_result": 0, "barrier_standard_error_eV": 0.27, "barrier_standard_error_is": "from the 0.27 eV by which such a contact's cells usually scatter", "chemical_potentials_against_the_elements_eV": {"Ga": -0.65, "N": -0.65, "Lu": -0.87, "Si": -0.87}, "cells": [{"contact_face": "(001)", "contact_strains_percent": [2.4, 1.3], "area_angstrom2": 66.2, "formula": "Ga64Lu24N64Si24", "electron_barrier_eV": 0.73, "hole_barrier_eV": 2.42, "interface_energy_J_per_m2": 0.94, "k_mesh": [4, 4, 1], "largest_force_eV_per_angstrom": 0.101, "relaxation_settled": true, "thickest_mixed_layer_angstrom": 0.0, "contact_atoms": 48, "contact_atoms_over_3.6_angstrom_from_the_semiconductors": 36, "structure_from_the_learned_potential": {"lattice_angstrom": [[6.377, 5.194, 0.0], [-6.377, 5.194, 0.0], [-1.055, 0.845, 37.616]], "species": ["Lu", "Lu", "Lu", "Si", "Si", "Si", "Si", "Si", "Si", "Lu", "Lu", "Lu", "N", "N", "Ga", "Ga", "Ga", "Ga", "N", "N", "N", "N", "N", "Ga", "Ga", "Ga", "N", "Ga", "Ga", "N", "Ga", "Ga", "N", "N", "Ga", "N", "N", "N", "N", "N", "Ga", "Ga", "Ga", "Ga", "Ga", "N", "Ga", "N", "Ga", "N", "Ga", "N", "Ga", "N", "Ga", "N", "Ga", "N", "Ga", "N", "Ga", "N", "Ga", "N", "Ga", "N", "Ga", "N", "Ga", "N", "Ga", "N", "Ga", "N", "Ga", "N", "Ga", "N", "Ga", "N", "Ga", "N", "Ga", "N", "Ga", "N", "Ga", "N", "Ga", "N", "Ga", "N", "Ga", "N", "Ga", "N", "Ga", "N", "Ga", "N", "Ga", "N", "Ga", "N", "Ga", "N", "Ga", "N", "Ga", "Ga", "Ga", "Ga", "N", "N", "N", "N", "N", "Ga", "Ga", "Ga", "N", "N", "N", "Ga", "Ga", "N", "N", "N", "Ga", "Ga", "N", "Ga", "Ga", "Ga", "Ga", "Ga", "N", "N", "N", "N", "Lu", "Lu", "Lu", "Si", "Si", "Si", "Si", "Si", "Si", "Lu", "Lu", "Lu", "Si", "Si", "Si", "Lu", "Lu", "Lu", "Si", "Si", "Si", "Lu", "Lu", "Lu", "Si", "Si", "Si", "Lu", "Lu", "Lu", "Si", "Si", "Si", "Lu", "Lu", "Lu"], "cartesian_positions_angstrom": [[3.17, 5.037, -14.207], [-5.297, 5.029, -14.155], [-1.113, 5.029, -14.15], [-1.114, 2.148, -14.139], [1.09, 7.342, -14.139], [-3.203, 7.319, -14.139], [5.307, 5.672, -12.471], [1.031, 5.679, -12.463], [-3.204, 5.78, -12.277], [-1.11, 7.938, -12.187], [1.082, 2.743, -12.183], [-3.202, 2.743, -11.911], [-1.669, 3.213, -10.198], [1.667, 8.406, -10.193], [-1.639, 5.161, -10.119], [1.576, 5.191, -10.112], [4.8, 5.192, -10.112], [-4.739, 5.162, -10.118], [1.566, 3.228, -10.115], [-1.567, 8.422, -10.115], [3.187, 5.831, -9.221], [0.035, 0.63, -9.218], [-0.036, 5.823, -9.218], [-3.19, 7.782, -9.234], [0.052, 7.789, -9.215], [-0.054, 2.597, -9.214], [-3.188, 5.826, -9.142], [3.189, 7.793, -9.075], [0.016, 10.377, -7.35], [3.188, 3.223, -7.383], [-0.016, 5.184, -7.35], [3.188, 5.168, -7.346], [0.019, 8.42, -7.378], [-0.02, 3.226, -7.378], [-3.188, 5.202, -7.305], [-3.188, 3.241, -7.296], [4.787, 5.823, -6.453], [1.589, 5.823, -6.453], [-1.588, 5.836, -6.424], [-4.789, 5.836, -6.425], [-1.592, 7.792, -6.45], [1.592, 2.597, -6.45], [1.582, 7.778, -6.412], [-1.582, 2.584, -6.411], [1.593, 5.19, -4.592], [1.592, 3.237, -4.613], [-1.592, 5.196, -4.582], [-1.592, 3.239, -4.595], [4.784, 5.19, -4.592], [-1.593, 8.431, -4.613], [-4.784, 5.196, -4.582], [1.592, 8.433, -4.595], [0.0, 2.599, -3.682], [0.0, 0.642, -3.682], [-3.188, 2.599, -3.682], [3.188, 5.836, -3.682], [3.188, 2.599, -3.682], [-3.188, 5.836, -3.682], [0.0, 7.792, -3.682], [0.0, 5.836, -3.682], [3.188, 5.196, -1.841], [3.188, 3.239, -1.841], [0.0, 5.196, -1.841], [0.0, 3.239, -1.841], [0.0, 0.002, -1.841], [0.0, 8.433, -1.841], [-3.188, 5.196, -1.841], [-3.188, 3.239, -1.841], [1.594, 2.599, -0.92], [-4.783, 5.836, -0.92], [-1.594, 2.599, -0.92], [4.783, 5.836, -0.92], [-1.594, 7.792, -0.92], [-1.594, 5.836, -0.92], [1.594, 7.792, -0.92], [1.594, 5.836, -0.92], [4.783, 5.196, 0.92], [-1.594, 8.433, 0.92], [1.594, 5.196, 0.92], [1.594, 3.239, 0.92], [-4.783, 5.196, 0.92], [1.594, 8.433, 0.92], [-1.594, 5.196, 0.92], [-1.594, 3.239, 0.92], [3.188, 2.599, 1.841], [-3.188, 5.836, 1.841], [0.0, 2.599, 1.841], [0.0, 0.642, 1.841], [0.0, 7.792, 1.841], [0.0, 5.836, 1.841], [-3.188, 2.599, 1.841], [3.188, 5.836, 1.841], [0.0, 0.002, 3.682], [0.0, 8.433, 3.682], [3.188, 5.196, 3.682], [3.188, 3.239, 3.682], [-3.188, 5.196, 3.682], [-3.188, 3.239, 3.682], [0.0, 5.196, 3.682], [0.0, 3.239, 3.682], [-1.597, 7.786, 4.577], [-1.595, 5.831, 4.616], [1.594, 2.604, 4.594], [-4.78, 5.843, 4.594], [1.598, 7.786, 4.577], [1.594, 5.831, 4.616], [-1.593, 2.604, 4.594], [4.78, 5.843, 4.595], [-4.776, 5.197, 6.415], [4.776, 5.197, 6.415], [-1.599, 5.193, 6.456], [1.6, 5.192, 6.457], [1.599, 8.432, 6.417], [-1.598, 8.432, 6.417], [1.599, 3.24, 6.453], [-1.598, 3.24, 6.452], [0.0, 0.665, 7.308], [0.001, 7.762, 7.276], [-3.178, 7.79, 7.341], [3.18, 7.79, 7.34], [3.205, 5.834, 7.38], [-3.205, 5.834, 7.379], [-0.0, 5.813, 7.393], [0.001, 2.62, 7.363], [0.001, 10.383, 9.086], [0.002, 8.44, 9.089], [-3.225, 3.252, 9.201], [3.227, 3.251, 9.204], [3.251, 5.209, 9.224], [-3.25, 5.21, 9.223], [0.001, 3.253, 9.249], [-0.0, 5.208, 9.267], [1.537, 7.813, 10.056], [-1.531, 7.814, 10.06], [-1.635, 2.587, 10.106], [1.637, 2.587, 10.108], [-1.642, 5.86, 10.128], [1.641, 5.86, 10.127], [4.868, 5.811, 10.171], [-4.868, 5.811, 10.174], [-0.005, 0.715, 11.924], [-2.142, 5.897, 12.245], [2.131, 5.896, 12.246], [-0.002, 8.114, 12.282], [-2.141, 3.016, 12.474], [2.144, 3.015, 12.476], [-0.006, 6.548, 14.121], [4.291, 6.541, 14.155], [-4.3, 6.54, 14.156], [-4.285, 3.635, 14.187], [4.281, 3.636, 14.19], [-0.002, 3.631, 14.22], [2.128, 2.966, 16.047], [-0.003, 8.18, 16.054], [-2.133, 2.966, 16.046], [2.123, 5.892, 16.043], [-0.006, 0.692, 16.061], [-2.137, 5.89, 16.044], [-4.255, 6.544, 17.894], [-0.006, 6.541, 17.88], [4.243, 6.543, 17.892], [-4.254, 3.633, 17.89], [-0.001, 3.637, 17.892], [4.246, 3.634, 17.893], [2.122, 2.974, 19.747], [-0.006, 8.166, 19.736], [-2.128, 2.974, 19.738], [2.116, 5.88, 19.744], [-0.009, 0.687, 19.744], [-2.13, 5.882, 19.742], [-4.257, 6.534, 21.574], [-0.016, 6.557, 21.588], [4.252, 6.557, 21.588], [-4.256, 3.635, 21.576], [-0.009, 3.626, 21.591], [4.252, 3.625, 21.592]]}, "structure_relaxed_in_r2scan": {"lattice_angstrom": [[6.377, 5.194, 0.0], [-6.377, 5.194, 0.0], [-1.054, 0.927, 37.639]], "species": ["Lu", "Lu", "Lu", "Si", "Si", "Si", "Si", "Si", "Si", "Lu", "Lu", "Lu", "N", "N", "Ga", "Ga", "Ga", "Ga", "N", "N", "N", "N", "N", "Ga", "Ga", "Ga", "N", "Ga", "Ga", "N", "Ga", "Ga", "N", "N", "Ga", "N", "N", "N", "N", "N", "Ga", "Ga", "Ga", "Ga", "Ga", "N", "Ga", "N", "Ga", "N", "Ga", "N", "Ga", "N", "Ga", "N", "Ga", "N", "Ga", "N", "Ga", "N", "Ga", "N", "Ga", "N", "Ga", "N", "Ga", "N", "Ga", "N", "Ga", "N", "Ga", "N", "Ga", "N", "Ga", "N", "Ga", "N", "Ga", "N", "Ga", "N", "Ga", "N", "Ga", "N", "Ga", "N", "Ga", "N", "Ga", "N", "Ga", "N", "Ga", "N", "Ga", "N", "Ga", "N", "Ga", "N", "Ga", "N", "Ga", "Ga", "Ga", "Ga", "N", "N", "N", "N", "N", "Ga", "Ga", "Ga", "N", "N", "N", "Ga", "Ga", "N", "N", "N", "Ga", "Ga", "N", "Ga", "Ga", "Ga", "Ga", "Ga", "N", "N", "N", "N", "Lu", "Lu", "Lu", "Si", "Si", "Si", "Si", "Si", "Si", "Lu", "Lu", "Lu", "Si", "Si", "Si", "Lu", "Lu", "Lu", "Si", "Si", "Si", "Lu", "Lu", "Lu", "Si", "Si", "Si", "Lu", "Lu", "Lu", "Si", "Si", "Si", "Lu", "Lu", "Lu"], "cartesian_positions_angstrom": [[3.175, 5.024, -14.236], [-5.29, 5.009, -14.201], [-1.108, 5.009, -14.198], [-1.119, 2.16, -14.138], [1.098, 7.346, -14.132], [-3.199, 7.302, -14.119], [5.32, 5.643, -12.474], [1.032, 5.645, -12.466], [-3.2, 5.736, -12.256], [-1.104, 7.914, -12.176], [1.081, 2.723, -12.175], [-3.195, 2.742, -11.886], [-1.676, 3.226, -10.175], [1.675, 8.421, -10.172], [-1.659, 5.177, -10.13], [1.567, 5.204, -10.137], [4.808, 5.206, -10.139], [-4.719, 5.178, -10.127], [1.56, 3.24, -10.11], [-1.562, 8.434, -10.11], [3.188, 5.843, -9.227], [0.041, 0.645, -9.22], [-0.043, 5.839, -9.219], [-3.19, 7.799, -9.237], [0.053, 7.805, -9.221], [-0.055, 2.611, -9.22], [-3.188, 5.85, -9.114], [3.188, 7.806, -9.07], [0.018, 10.386, -7.366], [3.188, 3.236, -7.373], [-0.019, 5.193, -7.365], [3.188, 5.176, -7.366], [0.018, 8.431, -7.37], [-0.019, 3.237, -7.37], [-3.188, 5.213, -7.302], [-3.188, 3.252, -7.282], [4.786, 5.829, -6.458], [1.59, 5.829, -6.457], [-1.585, 5.844, -6.419], [-4.793, 5.844, -6.419], [-1.592, 7.798, -6.453], [1.591, 2.604, -6.453], [1.58, 7.784, -6.413], [-1.581, 2.59, -6.413], [1.593, 5.192, -4.602], [1.593, 3.239, -4.609], [-1.591, 5.197, -4.588], [-1.592, 3.24, -4.59], [4.784, 5.192, -4.602], [-1.593, 8.433, -4.609], [-4.786, 5.197, -4.588], [1.592, 8.434, -4.59], [0.0, 2.599, -3.682], [0.0, 0.642, -3.682], [-3.188, 2.599, -3.682], [3.188, 5.836, -3.682], [3.188, 2.599, -3.682], [-3.188, 5.836, -3.682], [0.0, 7.792, -3.682], [0.0, 5.836, -3.682], [3.188, 5.196, -1.841], [3.188, 3.239, -1.841], [0.0, 5.196, -1.841], [0.0, 3.239, -1.841], [0.0, 0.002, -1.841], [0.0, 8.433, -1.841], [-3.188, 5.196, -1.841], [-3.188, 3.239, -1.841], [1.594, 2.599, -0.92], [-4.783, 5.836, -0.92], [-1.594, 2.599, -0.92], [4.783, 5.836, -0.92], [-1.594, 7.792, -0.92], [-1.594, 5.836, -0.92], [1.594, 7.792, -0.92], [1.594, 5.836, -0.92], [4.783, 5.196, 0.92], [-1.594, 8.433, 0.92], [1.594, 5.196, 0.92], [1.594, 3.239, 0.92], [-4.783, 5.196, 0.92], [1.594, 8.433, 0.92], [-1.594, 5.196, 0.92], [-1.594, 3.239, 0.92], [3.188, 2.599, 1.841], [-3.188, 5.836, 1.841], [0.0, 2.599, 1.841], [0.0, 0.642, 1.841], [0.0, 7.792, 1.841], [0.0, 5.836, 1.841], [-3.188, 2.599, 1.841], [3.188, 5.836, 1.841], [0.0, 0.002, 3.682], [0.0, 8.433, 3.682], [3.188, 5.196, 3.682], [3.188, 3.239, 3.682], [-3.188, 5.196, 3.682], [-3.188, 3.239, 3.682], [0.0, 5.196, 3.682], [0.0, 3.239, 3.682], [-1.598, 7.784, 4.583], [-1.594, 5.829, 4.611], [1.594, 2.603, 4.603], [-4.78, 5.842, 4.587], [1.598, 7.784, 4.583], [1.594, 5.829, 4.612], [-1.594, 2.603, 4.603], [4.78, 5.842, 4.587], [-4.773, 5.196, 6.413], [4.772, 5.196, 6.413], [-1.599, 5.191, 6.461], [1.598, 5.191, 6.461], [1.601, 8.431, 6.413], [-1.601, 8.431, 6.413], [1.598, 3.239, 6.455], [-1.599, 3.239, 6.455], [-0.0, 0.665, 7.288], [-0.0, 7.757, 7.276], [-3.177, 7.786, 7.352], [3.176, 7.786, 7.352], [3.203, 5.832, 7.371], [-3.204, 5.833, 7.371], [-0.0, 5.812, 7.386], [-0.0, 2.618, 7.375], [-0.0, 10.375, 9.07], [-0.001, 8.435, 9.072], [-3.233, 3.247, 9.202], [3.232, 3.247, 9.202], [3.254, 5.203, 9.229], [-3.254, 5.203, 9.229], [-0.001, 3.252, 9.248], [-0.001, 5.207, 9.276], [1.52, 7.806, 10.071], [-1.522, 7.807, 10.073], [-1.643, 2.581, 10.125], [1.641, 2.581, 10.125], [-1.651, 5.851, 10.124], [1.65, 5.852, 10.124], [4.878, 5.802, 10.148], [-4.878, 5.801, 10.148], [-0.002, 0.699, 11.882], [-2.109, 5.892, 12.246], [2.102, 5.892, 12.248], [-0.002, 8.117, 12.26], [-2.144, 3.013, 12.469], [2.142, 3.017, 12.467], [-0.005, 6.537, 14.132], [4.294, 6.5, 14.151], [-4.3, 6.506, 14.145], [-4.29, 3.63, 14.219], [4.284, 3.629, 14.218], [-0.003, 3.609, 14.248], [2.132, 2.943, 16.051], [-0.006, 8.173, 16.066], [-2.135, 2.948, 16.049], [2.124, 5.896, 16.065], [-0.0, 0.69, 16.086], [-2.133, 5.895, 16.067], [-4.252, 6.556, 17.919], [-0.004, 6.55, 17.909], [4.245, 6.555, 17.922], [-4.255, 3.603, 17.865], [-0.001, 3.611, 17.881], [4.247, 3.607, 17.879], [2.124, 3.007, 19.743], [-0.006, 8.196, 19.734], [-2.125, 3.002, 19.732], [2.12, 5.948, 19.778], [-0.003, 0.763, 19.791], [-2.126, 5.952, 19.777], [-4.251, 6.593, 21.588], [-0.012, 6.631, 21.605], [4.255, 6.63, 21.609], [-4.256, 3.682, 21.568], [-0.002, 3.668, 21.59], [4.249, 3.667, 21.589]]}}], "run_times": ["structure search with the learned potential PET-MAD (176 atoms): 876 s on 16 vCPUs (AMD EPYC).", "r²SCAN relaxation in our DFT code (176 atoms): 671 s on 16 vCPUs (Intel Xeon).", "r²SCAN single point in our DFT code (176 atoms): 1,061 s on 16 vCPUs (AMD EPYC)."]}